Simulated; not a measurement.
{"formula": "Zr3Cr2Mn7", "space_group": "R-3m", "property": "magnetic moments under pressure", "method": {"name": "r²SCAN, from cells of slightly less and more volume with the shape and atoms relaxed, at 0 K", "program": "dft", "known_error": "In our tests of r²SCAN on three strongly magnetic metals, the net moment's fall with pressure was within 12% of the measured one in two of them, but three times too small in YFe₂, and in 29 crystals whose d ln m/d ln V was 1 or more, another meta-GGA found no magnetic order in half, and typically differed by a factor of two in the rest."}, "notes": ["r²SCAN can give V, Cr or Mn moments that are too large, or that the real metal lacks, and may then make it far too soft. In one test, on ten metals in which a third or more of the atoms were of those elements and had at least 1 μB, three bulk moduli were 24 to 43% below the measured ones, and the rest within 18%.", "The remaining notes are on the crystal's structure and ground state.", "r²SCAN puts the magnetic metals Cr, Fe and Co too low in energy beside many of their compounds, so one that has been made can seem unstable, most of all where that element is among its competing phases.", "r²SCAN can give a metal moments that are too large, or that the real one lacks, and can choose the wrong order.", "r²SCAN's large moments on Mn made several metals' volumes over 5% too large in our tests."], "values": {"log_moment_slope_with_log_volume": 1.24, "hydrostatic_bulk_modulus_GPa": 81.1}, "structure": {"cell": {"a": 5.276, "c": 24.026}, "sites": [["Zr", "3a", 0, 0, 0], ["Zr", "6c", 0, 0, 0.1428], ["Cr", "6c", 0, 0, 0.3337], ["Mn", "3b", 0, 0, 0.5], ["Mn", "18h", 0.1646, 0.8354, 0.2493]], "relaxed_in": "r²SCAN", "starting_structure": "a calculated one from the Alexandria database"}, "ground_state": {"method": "r²SCAN", "program": "dft", "energy_above_hull_meV_per_atom": 101, "magnetic_order": "ferrimagnetic"}, "notes_on_the_results": {"notes": ["With 2% less and more volume (steps of 0.02 in ln V), and the shape and atoms relaxed, in the same magnetic order, the pressure changes by +1.68 and −1.57 GPa, which is a bulk modulus of 81.1 GPa. Each 1% of volume changes a by 0.30% and c by 0.39%.", "The integral of the spin density's size, which is 2.73 μB per atom, changes by −2.55% when squeezed and by +2.40% when stretched, so d ln m/d ln V is 1.24. The net moment changes by −0.024 and +0.039 μB per formula unit."]}, "run_times": {"this_property": ["r²SCAN relaxation in a fixed cell, 7 runs (12 atoms, 500 k-points, spin-polarised): from 18 s (2 steps) to 59 s (3 steps) on 16 vCPUs, summing to 4.1 min."]}}